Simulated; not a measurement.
{"material": "an amorphous solid of 25.8% H, 43.4% N, 30.8% Si by atoms, at 2.3 g/cm³", "nominal_atomic_percent": {"H": 25.8, "N": 43.4, "Si": 30.8}, "how_its_cells_were_made": "Learned potentials (NEPs) cooled 6 melts of about 123 atoms (starting temperature 4000 K) at 8.8 K/ps, at the stated density. Of several coolings of each, the amorphous one of lowest energy was annealed by the learned potential PET-MAD. The amorphous ones were 3 from NEP89 and 3 from the NEP fitted to PBEsol. VASP, in r²SCAN+rVV10 without spin, then relaxed each glass's atoms at 0 K. Springs hindered gas molecules from forming while it was hot. The density is an input. So fast a quench leaves far more dangling bonds than a real film has, and the composition may really crystallise or unmix.", "remarks": ["The cells together hold free molecules, which a real film might lose: 1 H3N."], "cells": 5, "density": {"method": "It's an input.", "g_per_cm3": 2.3}, "pressure": {"method": "The static pressure at that density, in r²SCAN+rVV10 by our DFT code.", "known_error": "It was within 1.5 GPa of VASP's in 19 films. It depends on the quench, and isn't a prediction of a deposited film's stress.", "gpa": -2.5}, "thermal_conductivity": {"method": "Calculated by the harmonic theory of Allen and Feldman, in r²SCAN+rVV10 without spin, by our plane-wave PAW DFT code. That relaxed each cell's atoms again at its volume, to 0.003 eV/Å, and found its force constants by perturbation theory, at 500 eV and the k-point (¼, ¼, ¼). They were interpolated to 4×4×4 wavevectors, with the long-ranged forces of the Born charges. A mode's diffusivity sums its couplings to the others by the heat flux, and we gave that sum's delta function a Gaussian's standard deviation of 1.7 to 1.8 meV, which is four spacings of the lower half of the modes. The modes have Bose–Einstein statistics, and the structure is frozen at every temperature. Anharmonicity, the long free paths of sound waves, any electrons' heat and a film's interfaces are left out.", "known_error": "It failed its check, and can read far too low. For 17 films of silicon nitride, silicon and carbon at room temperature, it gave a median 0.7 of the measured value, and 0.4 to 1.0 for eight in ten. It told them apart no better than one constant does. Hydrogenated silicon came out at a third of the measured value, and a bulk diamond-like carbon at under a tenth. Three carbon films read 0.8 to 1.5 at room temperature, and 0.4 to 0.9 at 100 K.", "numerical_tests": "In tests on ten networks' cells, more k-points moved the value at 300 K by 1% or less, and the Born charges' forces by up to 3%. Twice the atoms raised silicon's by 11%. VASP's force constants, with our own sum, agreed within about 1% in one cell.", "cautions": ["Some of these results are doubtful; see the notes after them."], "at_300_k_w_per_m_k": 0.945, "its_standard_error_over_the_cells": 0.02, "by_cell_at_300_k_w_per_m_k": {"1": 0.923, "2": 0.981, "3": 0.949, "4": 0.894, "5": 0.976}, "thermal_diffusivity_at_300_k_mm2_per_s": 0.496, "by_temperature_w_per_m_k": {"100 K": 0.374, "150 K": 0.579, "200 K": 0.736, "250 K": 0.854, "300 K": 0.945, "400 K": 1.07, "500 K": 1.14, "600 K": 1.19}, "notes_on_the_results": {"cautions": ["In cells 1, 2 and 3, halving or doubling the Gaussian changes the value at 100 K by 11 to 13%."]}}, "minimum_thermal_conductivity": {"method": "Cahill and Pohl's formula, for comparison, with the speeds of sound from Voigt's averages of VASP's r²SCAN+rVV10 elastic constants. For those a learned potential proposed how the ions follow a strain.", "known_error": "For 17 films, the value at 300 K was a median 0.75 of the measured one, and 0.55 to 1.5 for eight in ten. It told them apart no better than one constant does.", "longitudinal_and_transverse_speeds_km_per_s": [8.15, 4.87], "at_300_k_w_per_m_k": 1.5, "at_high_temperature_w_per_m_k": 2.0}, "thermodynamics": {"method": "Our harmonic sums over the same r²SCAN+rVV10 modes of our DFT code, at constant volume.", "known_error": "They weren't checked against measurements. They leave out anharmonicity, expansion, the glass transition and the configurational entropy.", "heat_capacity_j_per_g_k": {"100 K": 0.215, "150 K": 0.389, "200 K": 0.553, "250 K": 0.701, "300 K": 0.828, "400 K": 1.02, "500 K": 1.16, "600 K": 1.25}, "vibrational_entropy_at_300_k_j_per_k_and_mole_of_atoms": 9.61, "zero_point_energy_mev_per_atom": 153.0}, "vibrations": {"method": "Our sums over the same harmonic r²SCAN+rVV10 modes and Allen–Feldman diffusivities of our DFT code, with the cells pooled. A participation ratio is 1 where all atoms share a mode's energy equally.", "known_error": "They weren't checked against measurements. In four cells of various glasses, VASP's wavenumbers agreed within about 5 cm⁻¹ (root mean square). So small a cell describes the lowest band poorly, and overstates a localised mode's participation ratio.", "columns": ["per cent of the modes", "their mean diffusivity in mm²/s", "per cent of the conductivity at 300 K", "their mean participation ratio at Γ", "per cent of the infrared intensity at Γ, by the Born charges of every cell"], "by_wavenumber_per_cm": {"0 to 200": [8.9, 0.903, 31.3, 0.35, 0.4], "200 to 400": [21.2, 0.568, 41.1, 0.42, 3.4], "400 to 600": [17.1, 0.389, 17.5, 0.37, 10.7], "600 to 800": [14.9, 0.205, 5.4, 0.26, 23.4], "800 to 1000": [18.6, 0.203, 3.9, 0.23, 41.7], "1000 to 1200": [7.6, 0.132, 0.7, 0.09, 9.6], "1200 to 1400": [2.4, 0.043, 0.0, 0.03, 2.7], "1400 to 1600": [0.7, 0.003, 0.0, 0.02, 0.3], "1600 to 1800": [0.1, 0.0, 0.0, 0.02, 0.0], "2000 to 2200": [0.9, 0.005, 0.0, 0.01, 1.3], "2200 to 2400": [1.5, 0.004, 0.0, 0.01, 1.3], "2400 to 2600": [0.1, 0.0, 0.0, 0.01, 0.0], "2800 to 3000": [0.1, 0.002, 0.0, 0.01, 0.3], "3000 to 3200": [0.3, 0.004, 0.0, 0.01, 1.2], "3200 to 3400": [0.9, 0.001, 0.0, 0.01, 1.2], "3400 to 3600": [4.7, 0.001, 0.0, 0.01, 2.3], "3600 to 3800": [0.2, 0.0, 0.0, 0.01, 0.1]}}, "dielectric_response": {"method": "Perturbation theory in r²SCAN+rVV10 by our DFT code, on a shifted 2×2×2 mesh, with the ions' part from the harmonic modes at Γ. One soft mode can dominate that part in a cell, so these are medians over every cell.", "known_error": "These weren't checked against measurements, and defect levels in a quenched cell's gap can inflate them. In 16 cells the electronic constant was a median 7% above that of a method in VASP, and the static one 11%.", "electronic_dielectric_constant": 3.55, "static_dielectric_constant": 6.42, "mean_born_charges_e": {"H": 0.08, "N": -2.17, "Si": 2.98}}, "notes_on_the_results": {"remarks": ["One melt gave no relaxation. The relaxation stalled."]}, "run_times": ["melt and quenches on learned NEPs in LAMMPS, and an anneal on PET-MAD-S 1.6, 6 runs (121 to 124 atoms): 3,178 to 7,150 s each on 4 vCPUs (AMD EPYC, Intel Xeon).", "r²SCAN+rVV10 relaxation, perturbation theory with a field and Allen–Feldman sums in our DFT code, 5 runs (121 to 124 atoms): 684 to 894 s each on 16 vCPUs (AMD EPYC)."]}